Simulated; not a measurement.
{"material": "amorphous SiO₂/largely crystalline HfO₂ with an oxide layer of 50% Ga and 50% In, at 10.9×10¹⁴ cations/cm²", "family": "thinner and thicker dipole layers between amorphous silica and largely crystalline hafnia", "design": {"dopant": "In", "codopant": "Ga", "share": 50, "cations": 12}, "added_cations_1e14_per_cm2": {"Ga": 5.44, "In": 5.44}, "method": "Learned potentials made this structure. NEP89 quenched the two films, and PET-MAD relaxed them, and then, with every mass set to 25 u, melted the middle of the stack at 5000 K, held it at 3200 K for 4.5 ps, cooled it to 1400 K in 9 ps and then to 100 K, and relaxed it. r²SCAN at 500 eV (PAW, Γ point, dipole correction) then relaxed it for up to 12 steps, towards 0.12 eV/Å. Atoms tagged 0 stayed where the potentials put them, and those tagged 2 moved as one body. The undoped stacks' and crystalline oxides' values were calculated beforehand in the DFT code, with the same PAW files. A threshold shift is the vacuum step of a blank, which is the same stack with a layer of HfO₂, less this stack's. The blank's layer has as many cations as this one. What HSE06 adds to the blank is taken from a blank with eight. No cell was tested for whether bonds still join the silica to the hafnia.", "check_against_measurements": "At this dose the method failed its check. With La, Al and Y, mean shifts from the blank were 0.37 V off, where predicting no shift gives 0.29, though the three came out in the measured order. From the stack with no layer, which wasn't the check's zero, they were 0.20 V off. The measured values were interpolated or scaled from other doses, and the other elements and quantities are unchecked at this one. No measured shift was compared for Ga. No measured shift was compared for In.", "limits": "There is no silicon channel, gate metal or fixed charge, and the layer was put at the interface by hand. The potentials have no explicit long-range electrostatics. PET-MAD's energies favour large dipoles more than r²SCAN's do, so it probably exaggerates differences between layers. The slab's free faces can set its gap. The melt's height is fixed by an assumed volume for each oxide, which the added thickness mostly repeats.", "note": "This is one small glass. Its step scatters from glass to glass by 0.6 to 1.2 V, depending on the layer, so only the mean of many is a prediction. A state's shares are as the DFT code divides it among the atoms, and another division would give other shares.", "zero_of_the_shifts": "The blank only adds HfO₂ to HfO₂, which should shift nothing, yet its vacuum step lies 0.41 ± 0.05 V from that of the stack with no layer, for an unknown cause. So the zero of these shifts is unsure by about that much, and those from the blank were mostly more negative than the measured ones. This layer's mean shift is negative from the blank and positive from the stack with no layer, so the calculation doesn't show which way it moves a threshold.", "threshold_shift_of_all_cells_V": {"mean": -0.045, "standard_error": 0.074, "cells": 126, "mean_from_the_stack_with_no_layer": 0.359}, "r2SCAN": {"vacuum_step_hafnia_less_silica_eV": -0.744, "slab_gap_eV": 2.684, "highest_filled_state_shares": {"O": 0.94, "Si": 0.0, "Hf": 0.06, "Ga": 0.0, "In": 0.0}, "lowest_empty_state_shares": {"O": 0.56, "Si": 0.02, "Hf": 0.07, "Ga": 0.09, "In": 0.26}, "threshold_shift_V": 0.182, "largest_force_left_eV_per_angstrom": 0.305, "dopants": {"Ga": {"effective_coordination_number": 4.27, "oxygen_bond_angstrom": 1.902, "share_of_its_oxygens_on_Si": 0.4, "share_of_its_oxygens_on_Hf": 0.3}, "In": {"effective_coordination_number": 5.1, "oxygen_bond_angstrom": 2.157, "share_of_its_oxygens_on_Si": 0.22, "share_of_its_oxygens_on_Hf": 0.63}}, "Si_O_Si_bridges": 42, "oxygens_on_one_Si": 12, "O_O_bonds": 0}, "structure_from_the_learned_potentials": {"cell_angstrom": [10.5, 10.5, 30.0], "elements": "O O Si Si Si O O O Si O O Si O O Si O Si O Si Si O O O O O Si O Si O O O O Si O Si Si O O Si O O O O Si O O O O O O Si O O Si O O O O O O Si O Si O Si Si O O O Si Si O O O O O O O Hf O O Hf O Hf O Hf Hf O Hf O Hf Hf O O Hf O O O Hf O O O O O O Hf O O Hf O O Hf O O Hf O Hf O Hf O Hf Hf Hf O Hf O Hf O O O Hf O O O O O O O O O Hf O O Hf Ga O O O O Ga O In Ga O Ga O O O In O Ga In O O Ga O O O In O O In In O", "tags": "111000111001100110111010000111100000001000100111101011110011111010111000221111211121221112211211222122211221112111112111122122111212121122111112111111111111111111111111111111", "positions_angstrom": [[5.97, 9.442, 13.459], [1.658, 7.587, 11.727], [0.833, 6.314, 11.105], [5.177, 0.056, 6.91], [10.236, 8.836, 7.296], [8.065, 0.122, 8.609], [1.791, 1.672, 16.396], [1.724, 10.17, 10.79], [8.92, 1.919, 11.761], [1.141, 4.42, 7.689], [4.697, 5.555, 5.729], [5.05, 3.768, 14.564], [10.141, 2.874, 12.158], [2.021, 5.082, 5.325], [1.091, 3.98, 6.123], [3.338, 9.428, 12.861], [4.467, 9.294, 14.05], [6.965, 6.523, 6.873], [9.13, 10.133, 9.712], [4.825, 4.994, 9.498], [1.126, 6.315, 9.502], [5.476, 10.496, 8.473], [8.167, 6.899, 9.248], [4.266, 1.364, 6.511], [8.49, 2.088, 6.88], [3.159, 6.142, 5.855], [2.283, 10.496, 5.539], [5.156, 10.493, 10.04], [9.466, 0.985, 10.536], [1.572, 2.343, 10.355], [5.076, 6.562, 9.759], [9.384, 10.019, 6.5], [2.674, 8.983, 6.053], [4.204, 9.258, 6.63], [2.622, 1.268, 6.523], [8.585, 3.684, 6.536], [8.774, 4.814, 7.717], [2.877, 6.382, 7.442], [2.267, 0.964, 9.811], [6.706, 0.15, 6.304], [2.934, 7.616, 5.171], [1.292, 8.655, 6.885], [0.863, 9.526, 13.367], [8.154, 0.487, 7.031], [1.854, 2.555, 5.945], [8.626, 9.071, 10.837], [3.233, 4.696, 9.367], [8.407, 0.951, 12.995], [5.473, 4.148, 10.718], [9.471, 7.399, 7.103], [6.389, 3.744, 11.981], [7.084, 4.106, 5.946], [7.02, 7.32, 11.465], [1.201, 3.146, 11.757], [6.326, 0.62, 10.947], [4.979, 8.963, 10.545], [10.009, 3.853, 5.69], [5.543, 4.683, 8.093], [8.338, 8.4, 17.52], [9.731, 6.645, 11.352], [8.453, 7.44, 10.731], [4.738, 6.993, 12.366], [1.874, 9.168, 12.13], [2.164, 1.002, 8.083], [5.432, 7.491, 11.021], [2.068, 5.464, 8.506], [1.247, 4.81, 11.635], [3.838, 0.927, 10.188], [5.419, 3.037, 13.126], [8.352, 6.4, 7.735], [6.032, 5.204, 6.619], [10.206, 9.215, 8.876], [9.284, 3.361, 23.184], [1.778, 10.222, 22.566], [2.241, 1.718, 20.895], [7.002, 4.972, 12.866], [9.54, 10.363, 19.209], [10.414, 8.538, 20.778], [3.22, 8.622, 23.014], [7.671, 3.474, 18.705], [7.668, 4.402, 21.234], [8.759, 8.41, 19.435], [9.862, 8.705, 24.829], [5.902, 3.632, 22.041], [1.808, 1.627, 24.49], [2.989, 1.585, 22.827], [5.406, 0.419, 17.033], [4.914, 5.775, 21.834], [2.694, 3.448, 16.893], [4.038, 3.404, 22.98], [8.595, 1.442, 22.98], [0.543, 10.49, 20.824], [10.041, 6.727, 19.04], [6.719, 4.778, 23.725], [5.97, 0.023, 21.871], [4.738, 8.921, 17.351], [9.675, 7.055, 22.943], [7.121, 7.768, 24.755], [5.846, 6.642, 23.804], [3.896, 0.386, 18.579], [9.789, 10.197, 22.689], [1.413, 3.577, 22.691], [1.889, 8.673, 24.644], [6.734, 2.24, 23.112], [4.761, 7.116, 19.102], [0.535, 6.948, 24.404], [1.632, 6.837, 22.705], [4.871, 1.69, 21.287], [5.972, 7.496, 20.792], [5.086, 3.841, 19.799], [1.801, 5.052, 24.713], [3.933, 2.076, 19.561], [2.284, 5.111, 20.935], [6.909, 0.769, 15.778], [8.29, 1.544, 19.244], [5.066, 9.383, 20.331], [8.628, 5.265, 22.945], [7.506, 6.719, 19.651], [0.912, 3.444, 20.582], [2.398, 3.326, 18.939], [1.036, 6.904, 20.634], [2.932, 5.198, 23.005], [0.42, 3.41, 24.385], [2.14, 6.995, 18.807], [8.291, 8.565, 23.35], [9.804, 1.445, 24.672], [3.494, 8.956, 19.153], [10.154, 5.174, 21.14], [10.124, 1.845, 20.934], [7.288, 10.358, 23.348], [4.764, 6.991, 16.744], [9.825, 5.236, 24.725], [7.595, 1.141, 21.051], [5.305, 8.413, 22.567], [7.324, 6.882, 22.369], [2.766, 8.216, 21.025], [3.85, 6.788, 24.066], [4.216, 0.046, 23.252], [4.626, 2.435, 17.522], [7.497, 8.972, 21.001], [8.696, 5.062, 19.582], [6.729, 0.701, 18.475], [6.45, 6.181, 17.063], [0.596, 10.295, 24.278], [8.641, 1.284, 15.694], [2.122, 2.519, 12.905], [4.62, 7.902, 14.896], [9.254, 3.05, 15.24], [9.518, 1.801, 17.428], [0.209, 8.886, 14.993], [3.7, 3.066, 15.122], [2.561, 1.338, 14.441], [6.914, 0.082, 12.536], [1.088, 4.634, 16.66], [8.212, 7.004, 16.383], [9.988, 7.233, 15.473], [8.856, 5.235, 16.927], [7.651, 2.889, 11.441], [0.566, 0.135, 17.405], [1.634, 10.026, 19.185], [5.88, 6.514, 13.687], [3.7, 5.408, 19.498], [4.768, 5.36, 14.64], [6.353, 3.594, 15.562], [9.94, 3.661, 17.005], [1.351, 8.779, 16.533], [4.101, 0.06, 15.059], [3.907, 5.155, 17.328], [6.021, 4.08, 17.632], [7.465, 6.674, 14.681], [9.908, 10.443, 15.598], [0.688, 6.766, 17.187], [8.067, 4.639, 14.736], [10.262, 3.825, 18.954]]}, "structure_after_r2SCAN": {"cell_angstrom": [10.5, 10.5, 30.0], "elements": "O O Si Si Si O O O Si O O Si O O Si O Si O Si Si O O O O O Si O Si O O O O Si O Si Si O O Si O O O O Si O O O O O O Si O O Si O O O O O O Si O Si O Si Si O O O Si Si O O O O O O O Hf O O Hf O Hf O Hf Hf O Hf O Hf Hf O O Hf O O O Hf O O O O O O Hf O O Hf O O Hf O O Hf O Hf O Hf O Hf Hf Hf O Hf O Hf O O O Hf O O O O O O O O O Hf O O Hf Ga O O O O Ga O In Ga O Ga O O O In O Ga In O O Ga O O O In O O In In O", "tags": "111000111001100110111010000111100000001000100111101011110011111010111000221111211121221112211211222122211221112111112111122122111212121122111112111111111111111111111111111111", "positions_angstrom": [[5.819, 9.466, 13.3], [1.378, 7.712, 11.675], [0.708, 6.357, 11.034], [5.177, 0.056, 6.91], [10.236, 8.836, 7.296], [8.065, 0.122, 8.609], [1.596, 1.8, 16.004], [1.665, 10.243, 10.61], [8.881, 1.946, 11.591], [1.141, 4.42, 7.689], [4.697, 5.555, 5.729], [5.054, 3.537, 14.193], [10.047, 2.986, 11.938], [2.021, 5.082, 5.325], [1.091, 3.98, 6.123], [3.257, 9.402, 12.564], [4.321, 9.207, 13.782], [6.965, 6.523, 6.873], [9.109, 10.081, 9.71], [4.772, 4.999, 9.45], [1.1, 6.355, 9.455], [5.476, 10.496, 8.473], [8.094, 6.887, 9.226], [4.266, 1.364, 6.511], [8.49, 2.088, 6.88], [3.159, 6.142, 5.855], [2.283, 10.496, 5.539], [5.158, 10.57, 10.059], [9.518, 0.891, 10.551], [1.553, 2.428, 10.263], [5.039, 6.564, 9.661], [9.384, 10.019, 6.5], [2.674, 8.983, 6.053], [4.204, 9.258, 6.63], [2.622, 1.268, 6.523], [8.585, 3.684, 6.536], [8.774, 4.814, 7.717], [2.877, 6.382, 7.442], [2.272, 1.052, 9.752], [6.706, 0.15, 6.304], [2.934, 7.616, 5.171], [1.292, 8.655, 6.885], [0.897, 9.887, 13.207], [8.154, 0.487, 7.031], [1.854, 2.555, 5.945], [8.628, 9.006, 10.81], [3.189, 4.69, 9.369], [8.292, 1.224, 12.943], [5.327, 4.042, 10.616], [9.471, 7.399, 7.103], [6.421, 3.584, 11.674], [7.084, 4.106, 5.946], [6.894, 7.321, 11.399], [1.123, 3.242, 11.635], [6.24, 0.625, 11.097], [4.892, 9.006, 10.39], [10.009, 3.853, 5.69], [5.543, 4.683, 8.093], [8.101, 8.571, 17.032], [9.596, 6.553, 11.313], [8.349, 7.413, 10.714], [4.548, 7.078, 12.17], [1.774, 9.27, 11.924], [2.164, 1.002, 8.083], [5.343, 7.566, 10.881], [2.068, 5.464, 8.506], [1.197, 4.899, 11.583], [3.828, 1.013, 10.174], [5.663, 2.66, 12.874], [8.352, 6.4, 7.735], [6.032, 5.204, 6.619], [10.206, 9.215, 8.876], [9.04, 3.574, 22.709], [1.534, 10.434, 22.09], [1.994, 1.944, 20.418], [6.952, 4.855, 12.526], [9.307, 10.538, 18.751], [10.176, 8.73, 20.317], [2.976, 8.834, 22.539], [7.497, 3.665, 18.278], [7.433, 4.62, 20.765], [8.534, 8.595, 18.948], [9.618, 8.918, 24.354], [5.662, 3.855, 21.568], [1.564, 1.839, 24.015], [2.745, 1.798, 22.352], [5.125, 0.636, 16.516], [4.684, 5.991, 21.378], [2.577, 3.558, 16.347], [3.794, 3.616, 22.505], [8.351, 1.655, 22.504], [0.281, 10.696, 20.38], [9.834, 6.935, 18.551], [6.475, 4.99, 23.249], [5.722, 0.242, 21.41], [4.621, 9.155, 16.984], [9.43, 7.268, 22.468], [6.877, 7.981, 24.28], [5.602, 6.854, 23.328], [3.644, 0.608, 18.056], [9.545, 10.409, 22.214], [1.169, 3.79, 22.215], [1.645, 8.886, 24.169], [6.496, 2.446, 22.618], [4.518, 7.303, 18.687], [0.291, 7.16, 23.929], [1.388, 7.05, 22.23], [4.605, 1.885, 20.829], [5.748, 7.708, 20.343], [4.858, 4.045, 19.38], [1.557, 5.265, 24.238], [3.701, 2.275, 19.102], [2.043, 5.31, 20.454], [6.63, 0.976, 14.995], [8.05, 1.717, 18.731], [4.821, 9.621, 19.863], [8.384, 5.478, 22.47], [7.29, 6.916, 19.202], [0.688, 3.645, 20.104], [2.21, 3.523, 18.41], [0.811, 7.116, 20.157], [2.688, 5.411, 22.53], [0.176, 3.622, 23.909], [1.942, 7.169, 18.323], [8.047, 8.777, 22.875], [9.56, 1.657, 24.197], [3.261, 9.194, 18.708], [9.922, 5.391, 20.677], [9.869, 2.059, 20.431], [7.044, 10.571, 22.873], [4.606, 7.201, 16.53], [9.581, 5.448, 24.25], [7.32, 1.339, 20.531], [5.061, 8.626, 22.092], [7.079, 7.103, 21.9], [2.536, 8.415, 20.549], [3.606, 7.001, 23.59], [3.972, 0.258, 22.777], [4.491, 2.649, 17.162], [7.261, 9.179, 20.508], [8.49, 5.267, 19.127], [6.587, 0.867, 17.794], [6.297, 6.336, 16.662], [0.352, 10.507, 23.803], [8.461, 1.47, 15.034], [1.988, 2.642, 12.831], [4.316, 7.81, 14.639], [9.22, 3.196, 14.804], [9.327, 1.993, 17.006], [-0.012, 9.06, 14.663], [3.788, 2.744, 14.799], [2.251, 1.127, 14.104], [6.49, 0.628, 12.963], [0.976, 4.764, 16.145], [8.014, 7.148, 15.928], [9.792, 7.392, 15.002], [8.742, 5.398, 16.452], [7.669, 2.847, 10.986], [0.314, 0.345, 17.018], [1.416, 10.232, 18.777], [5.692, 6.339, 13.337], [3.442, 5.56, 19.004], [4.546, 5.022, 13.899], [6.327, 3.716, 15.228], [9.834, 3.798, 16.564], [1.104, 8.961, 16.183], [3.87, -0.021, 14.767], [3.748, 5.308, 16.839], [5.855, 4.277, 17.22], [7.254, 6.715, 14.262], [9.662, 10.596, 15.22], [0.511, 6.873, 16.707], [8.041, 4.766, 14.34], [10.102, 4.092, 18.475]]}, "run_times": ["melt and quench of 2 cells with the learned potential PET-MAD, 64 runs (174 atoms): 2,272 to 5,808 s each on 4 vCPUs (AMD EPYC, Intel Xeon).", "r²SCAN relaxation, 127 runs (174 atoms): 98 to 1,355 s each on 16 vCPUs (AMD EPYC, Intel Xeon).", "HSE06 single point, 4 runs (174 atoms): 565 to 763 s each on 16 vCPUs (AMD EPYC)."]}